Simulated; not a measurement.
{"formula": "K3Dy2YO6", "space_group": "C2/m", "property": "refractive index and optical absorption", "method": {"name": "r²SCAN by independent particles, moved to HSE06's gap, without excitons, local fields, phonons or spin–orbit coupling", "program": "our DFT code", "known_error": "We have no test with 4f electrons held in the core, and in our tests on 54 other crystals with direct gaps over 1.2 eV, it missed the refractive index measured below the gap by 3% on average."}, "notes": ["The 4f electrons of Dy are held in the core, so every transition from or to them is missing, and the real crystal can absorb light below these onsets.", "Coordinates of k are in the reciprocal axes of the conventional cell.", "The remaining notes are on the crystal's structure and ground state.", "Dy is calculated as trivalent, with its 4f electrons held in the core, so their moment and levels are left out. Its PAW file is pslibrary's, regenerated with an added f projector that was set by agreement with VASP.", "The gap in r²SCAN is usually too narrow, but the 4f levels that are left out, above all Pr's and Tb's, can really lie inside a wide gap, and make the real one narrower still."], "values": {"refractive_index_at_long_wavelengths": 1.8, "electronic_permittivity": 3.25, "refractive_index_at_589_nm": 1.83, "refractive_index_at_589_nm_by_polarisation": {"perpendicular to the ab plane": 1.78, "along a": 1.85, "along b": 1.85}, "birefringence_at_long_wavelengths": 0.07, "birefringence_at_589_nm": 0.076, "abbe_number": 43, "onset_of_direct_absorption_at_1_per_μm_eV": 5.78, "onset_above_band_gap_eV": 0.22, "onset_of_direct_absorption_at_10_per_μm_eV": 5.92, "direct_absorption_at_589_nm_per_μm": 0, "efficiency_of_an_ideal_solar_cell_0.5_μm_thick_by_direct_absorption_percent": 0.0}, "structure": {"cell": {"a": 5.982, "b": 10.362, "c": 6.507, "beta": 107.85}, "sites": [["K", "2a", 0, 0, 0], ["K", "4g", 0, 0.3332, 0], ["Dy", "4h", 0, 0.1667, 0.5], ["Y", "2d", 0, 0.5, 0.5], ["O", "4i", 0.2286, 0, 0.6863], ["O", "8j", 0.2288, 0.3332, 0.6862]], "relaxed_in": "r²SCAN", "starting_structure": "a calculated one from the Alexandria database"}, "ground_state": {"method": "r²SCAN", "program": "our DFT code", "energy_above_hull_meV_per_atom": 0, "magnetic_order_without_4f_moments": "none"}, "notes_on_the_results": {"notes": ["Every transition is moved up by 1.06 eV, which makes the least direct gap 5.67 eV, as in HSE06. The band gap in HSE06 is 5.56 eV, and without phonons nothing is absorbed between the two.", "The transition across r²SCAN's least direct gap, at the zone-boundary point k = (0.5, 0.5, −0.5), is weak: its Kane energy 2|p|²/m is 0.03 eV, as a mean over polarisations. That is summed over the 2 transitions within about 0.03 eV of the lowest. The first transition at that point whose mean Kane energy is 1 eV or more lies 0.14 eV higher.", "The polarisations' onsets lie close together: their spread, from where one reaches 1 per μm to where all do, is 0.02 eV.", "Up to 13 eV, the mean ε₂, smoothed by 0.1 eV, has peaks of 2.9 at 7.0 eV, 2.9 at 8.2 eV, 4.2 at 10.1 eV and 4.2 at 11.7 eV.", "The onsets share the error of HSE06's gap. In our tests on crystals other than halides to which it gave 4 to 6 eV, HSE06 missed 14 measured band gaps by 0.4 eV on average, nearly always too narrow, and 28 edges of absorption by as much, either way."]}, "run_times": {"this_property": ["Our DFT code, HSE06 single point with band energies (12 atoms, 30 k-points, bands at 6 k-points): 67 s on 16 vCPUs (Intel Xeon).", "Our DFT code, r²SCAN single point with independent-particle optics (12 atoms, 100 k-points, 103 bands, k·p interpolation between the k-points): 79 s on 4 vCPUs (Intel Xeon).", "Our DFT code, r²SCAN single point with independent-particle optics (12 atoms, 100 k-points, 1 k-point for the optics, 40 empty bands): 19 s on 4 vCPUs (Intel Xeon).", "Together these used 24 vCPU-minutes."]}}